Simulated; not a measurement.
{"formula": "CuHgH2F6", "space_group": "P2_1/c", "property": "altermagnetism and spin splitting", "method": {"name": "r²SCAN+U (U = 3 eV on Cu)", "program": "dft", "known_error": "Its classing of a given order agreed with a second analysis for all 137 antiferromagnets in our tests, and r²SCAN overstated the largest splitting by 40% in the one metal that we set against photoemission (Yang et al., arXiv:2405.12575)."}, "notes": ["These values belong to the calculated collinear order, which may well not be the real one, and another order would have others.", "In the calculated order, spins are opposed in all of the Cu–Cu pairs at 5.31 Å and in none at 5.43 Å. The real crystal's pattern can be another.", "The remaining notes are on the crystal's structure and ground state.", "In our tests on five chlorides and bromides, the gap in r²SCAN with a U was up to 1.5 eV too narrow. We have tested no fluoride, whose gap may be several eV too narrow.", "r²SCAN+U can choose the wrong magnetic order, or give one to a crystal that really has none."], "caution": "Some of these results are doubtful; see the notes after them.", "values": {"is_altermagnet": true, "largest_spin_moment_within_a_sphere_μB": 0.8, "wave_type": "d", "mean_splitting_in_the_top_1_eV_of_filled_states_eV": 0.032, "mean_splitting_in_the_bottom_1_eV_of_empty_states_eV": 0.015, "largest_splitting_in_those_filled_states_eV": 0.159, "is_clearly_below_other_sorts_of_order": false, "best_other_order_less_best_altermagnet_meV_per_magnetic_atom": 0.1}, "structure": {"cell": {"a": 5.429, "b": 5.998, "c": 8.766, "beta": 121.92}, "sites": [["Cu", "2a", 0, 0, 0], ["Hg", "2d", 0.5, 0, 0.5], ["H", "4e", 0.0979, 0.1499, 0.7485], ["F", "4e", 0.0183, 0.6624, 0.8915], ["F", "4e", 0.2276, 0.1423, 0.9165], ["F", "4e", 0.3484, 0.5609, 0.7262]], "relaxed_in": "r²SCAN+U (U = 3 eV on Cu)", "starting_structure": "a calculated one from the Alexandria database"}, "ground_state": {"method": "r²SCAN+U", "program": "dft", "energy_above_hull_meV_per_atom": 37, "magnetic_order": "antiferromagnetic", "kind_of_order_is_decided_in_this_method": false}, "notes_on_the_results": {"notes": ["It is an altermagnet, of d-wave type. No translation or inversion takes one spin's atoms to the other's, but a twofold screw rotation does. So the two spins' bands are split, with a sign that changes across two surfaces through Γ. Of the orders that were searched, the best that isn't an altermagnet lies within 0.5 meV per Cu of it, which is too close to rank. That compares the best order of each sort on the structure and k-points of the search's rougher runs, and so leaves out what each gains by relaxing. An order that alternates from cell to cell is no altermagnet. For each of the 7 distinct ways to double the cell, the one that is most like this order was also run, with no atom moved from this order's own relaxed structure. The lowest of those, which alternates across the (1 0 −1) planes, lies within 0.5 meV per Cu of it, which is too close to rank. The energy that is given for the best other order counts the lowest of the doubled cells too.", "The splittings leave out spin–orbit coupling, and are between each band and the same band of the other spin at its k-point. A mean splitting is over a mesh of 1,009 k-points that is skewed to keep off the planes where symmetry allows no splitting. The largest splitting found in the top 1 eV of the filled states is 0.16 eV, between −0.75 and −0.59 eV from the valence top, at a point near k = (0.17, 0.27, −0.63). Bands are paired in order of energy, which understates a splitting where they cross. Here k is in the reciprocal axes of the conventional cell.", "The remaining notes are on the crystal's structure and ground state.", "The magnetic order is undecided, since the lowest states are too close to rank with confidence."]}, "run_times": {"this_property": ["r²SCAN+U single point with band energies, 2 runs (20 atoms, 160 k-points, bands at 252 k-points, spin-polarised): 59 to 70 s each on 16 vCPUs (Intel Xeon).", "r²SCAN+U single point, 8 runs (spin-polarised): from 9 s to 49 s (both of those: 40 atoms, 48 k-points) on 16 vCPUs, summing to 3.4 min.", "Together these used 88 vCPU-minutes."]}}